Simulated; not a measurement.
{"formula": "MnBr2·2H2O", "space_group": "C2/m", "property": "refractive index and optical absorption", "method": {"name": "r²SCAN+U+rVV10 by independent particles, moved to HSE06's gap, without excitons, local fields, phonons or spin–orbit coupling", "program": "dft", "known_error": "We have no test on magnets, and in our tests on 54 other crystals with direct gaps over 1.2 eV, it missed the refractive index measured below the gap by 3% on average."}, "notes": ["In a magnet one shift for all transitions is crude, and those within an ion's own shell, which colour many such crystals, are missing. Its magnetic order, with its orbitals, has less symmetry than the given structure, and so adds to any difference between polarisations. Domains, or warmth, would average that part out. Local fields would lower the index and the absorption most for light polarised perpendicular to its chains.", "The onsets share the error of HSE06's gap. We have no test on such salts of divalent manganese, and in our tests on ten ionic halides without moments, to which it gave 4 to 6 eV, HSE06 was 1.1 to 2.6 eV narrower than the measured band gap.", "The remaining notes are on the crystal's structure and ground state.", "In our tests on oxides of divalent Mn or Ni, the gap in r²SCAN with a U was mostly too narrow, by up to 1.8 eV.", "r²SCAN+U+rVV10 can choose the wrong magnetic order, or give one to a crystal that really has none."], "structure": {"cell": {"a": 7.644, "b": 8.841, "c": 3.861, "beta": 97.43}, "sites": [["Mn", "2a", 0, 0, 0], ["O", "4g", 0, 0.2399, 0], ["H", "8j", 0.0784, 0.3053, 0.1524], ["Br", "4i", 0.2505, 0, 0.5514]], "relaxed_in": "r²SCAN+U+rVV10 (U = 1.7 eV on Mn)", "starting_structure": "a calculated one from the Materials Project"}, "values": {"refractive_index_at_long_wavelengths": 1.74, "electronic_permittivity": 3.03, "refractive_index_at_589_nm": 1.77, "refractive_index_at_589_nm_by_polarisation": {"along b": 1.72, "at 40° from a": 1.75, "at 48° from c": 1.84}, "birefringence_at_long_wavelengths": 0.117, "birefringence_at_589_nm": 0.127, "abbe_number": 36, "onset_of_direct_absorption_at_1_per_μm_eV": 5.22, "onset_above_band_gap_eV": 0.38, "onset_of_direct_absorption_at_10_per_μm_eV": 6.02, "direct_absorption_at_589_nm_per_μm": 0, "efficiency_of_an_ideal_solar_cell_0.5_μm_thick_by_direct_absorption_percent": 0.0}, "ground_state": {"method": "r²SCAN+U+rVV10", "program": "dft", "energy_above_hull_meV_per_atom": 0, "magnetic_order": "antiferromagnetic"}, "notes_on_the_results": {"notes": ["Every transition is moved up by 0.71 eV, which makes the least direct gap 5.00 eV, as in HSE06. The band gap in HSE06 is 4.83 eV, and without phonons nothing is absorbed between the two.", "The transition across r²SCAN+U+rVV10's least direct gap is forbidden or nearly so: its Kane energy 2|p|²/m is under 0.01 eV. The first transition at that point whose mean Kane energy is 1 eV or more lies 0.71 eV higher.", "Some polarisation reaches 1 per μm at 5.16 eV, and at 5.50 eV all of them do, a spread of 0.34 eV. The first polarisation lies at 22° from a and the last along b, 90° apart.", "Up to 12 eV, the mean ε₂, smoothed, has peaks of 3.9 at 8.8 eV and 3.4 at 9.9 eV."]}, "run_times": {"this_property": ["HSE06 single point with band energies (36 atoms, 16 k-points, bands at 6 k-points, spin-polarised): 66 s on 16 vCPUs (AMD EPYC).", "r²SCAN+U+rVV10 single point with independent-particle optics, 2 runs (36 atoms, 96 k-points, spin-polarised): 54 s (1 k-point for the optics, 83 empty bands) and 43 min (130 empty bands) on 16 vCPUs (AMD EPYC).", "Together these used 12 vCPU-hours."]}}